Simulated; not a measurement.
{"material": "P6/mmm LaCu₂(0001) on Ccce AuSn₄(001)", "family": "joints between two conductors", "design": {"substrate": "AuSn4", "film": "LaCu2", "fit": 1}, "method": "One abrupt interface between two stoichiometric slabs in vacuum, at 0 K, with the film strained to the substrate. Indices are on the axes of each space group's standard setting. Each crystal was relaxed beforehand in r²SCAN+rVV10 in VASP. The learned potential PET-MAD ranked its faces and endings, and with D3 chose the arrangement, and but for magnetic metals and some other magnets set the film's thinning and inner displacements and each slab's far face, which DFT holds as they are. r²SCAN+rVV10 in our DFT code (PAW, 480 eV, dipole correction) relaxed up to 6 Å on each side of the interface, and the same atoms of each slab alone, for up to three pairs of endings. The values are those of the pair with the highest work of separation less the cost of its two cuts, which is the potential's less what the bare slabs gain in DFT.", "check_against_measurements": {"summary": "The works were compared with published values for 30 pairs. The 6 pairs of solid elements, whose values rest on estimated surface energies, were 0.27 J/m² off (root mean square), but the 24 of a metal on a carbide, nitride or boride, mostly measured as liquid drops and then raised by 28% (the median by which the solid metals' calculated surface energies exceed their liquids' measured surface tensions), were 1.3 J/m² too high on average, and their differences hardly beat predicting none (1.15 against 1.26 J/m²). The work functions of 41 faces, nearly all of elements, were 0.31 eV off, and 0.11 eV too low on average. Works between other compounds, and the distance, are unchecked. About a fifth of the library was added after this comparison: most of its magnets, ordered alloys and semimetals, every crystal of over 24 atoms, and those with Pr, Nd or a noble gas.", "properties": {"work of separation": {"bar": "missed, with an error in a change of 1.18 J/m², against a bar of 0.45 and 1.44 for predicting no change", "least_change_taken_as_resolved": "1.45 J/m²"}, "contact potential": {"bar": "missed, with an error in a change of 0.41 eV, against a bar of 0.30 and 0.82 for predicting no change", "least_change_taken_as_resolved": "0.45 eV"}}}, "warnings": ["Nothing tests how far the two crystals would react in time, or whether this interface could be grown. Other faces, endings or oxygen contents can give very different values."], "caution": "Some of these results are doubtful; see the notes after them.", "substrate": {"formula": "AuSn4", "space_group": "Ccce", "lattice_lengths_A": [6.533, 11.803, 6.516], "face": "(001)", "cells_in_the_ending": 1, "outer_planes_before_relaxing": "Sn₂, Au at 1.1 Å, Sn₂ at 2.2 Å", "on_the_relaxed_bare_face": "each element's outermost atom lies at a depth of 0.0 Å for Sn and 1.4 Å for Au", "bare_work_function_eV": 4.3}, "film": {"formula": "LaCu2", "space_group": "P6/mmm", "lattice_lengths_A": [4.283, 4.283, 3.848], "face": "(0001)", "cells_in_the_ending": 1, "outer_planes_before_relaxing": "Cu₂, La at 1.9 Å", "on_the_relaxed_bare_face": "each element's outermost atom lies at a depth of 0.0 Å for Cu and 1.7 Å for La", "note": "The lattice lengths are the unstrained crystal's, and the bare levels the strained film's.", "bare_work_function_eV": 4.35}, "fit": "7 cells of LaCu₂(0001) on 3 of AuSn₄(001), with [41-50] along [310], in 115.7 Å² and 123 atoms; the film is strained by +4.2% and −0.2% in the plane and −2.8% along its normal", "values": {"work_of_separation_J_per_m2": 2.15, "shortest_distance_across_A": 2.56, "contact_potential_eV": 0.04}, "standard_errors": {}, "definitions": {"work_of_separation_J_per_m2": "The energy to part the interface into two relaxed slabs, with the film still strained.", "shortest_distance_across_A": "The shortest distance between an atom of the substrate and one of the film.", "contact_potential_eV": "The film's work function less the substrate's, on the bare faces that join."}, "search": ["the learned potential PET-MAD, with D3's dispersion, relaxed 32 placings of 2 pairs of endings, and has a work of separation of 2.18 J/m² for this one", "AuSn₄ ends, before relaxing and in one cell of its face, in Sn₂, Au at 1.1 Å, Sn₂ at 2.2 Å", "LaCu₂ ends, before relaxing and in one cell of its face, in Cu₂, La at 1.9 Å"], "other_endings": ["in the same DFT with LaCu₂ ending in La, Cu₂ at 1.9 Å, which ranks 0.37 J/m² behind: contact potential −1.56 eV and work of separation 1.78 J/m², with a bare work function of 2.74 eV for LaCu₂ and Cu–Sn nearest across (its joined cell's furthest atom, of Sn, moved 2.06 Å; less sure, for a rearranged joined cell)"], "bonding": "shortest distance across 2.56 Å (Cu–Au, the film's atom first); contacts within 1.17 times their covalent radii and 0.7 Å of both atoms' shortest: Cu–Au 7.8 per nm² at 2.56–2.83 Å, Cu–Sn 32.9 per nm² at 2.57–2.95 Å, La–Au 0.9 per nm² at 3.10 Å, La–Sn 3.5 per nm² at 3.20–3.25 Å", "structure": {"cell_A": [[9.799, 5.901, 0.0], [-9.799, 5.901, 0.0], [0.0, 0.0, 35.84]], "symbols": "Sn Sn Au Sn Sn Sn Sn Au Sn Sn Sn Sn Au Sn Sn Sn Sn Au Sn Sn Sn Sn Au Sn Sn Sn Sn Au Sn Sn Sn Sn Au Sn Sn Sn Sn Au Sn Sn Sn Sn Au Sn Sn Sn Sn Au Sn Sn Sn Sn Au Sn Sn Sn Sn Au Sn Sn La Cu Cu La Cu Cu La Cu Cu La Cu Cu La Cu Cu La Cu Cu La Cu Cu La Cu Cu La Cu Cu La Cu Cu La Cu Cu La Cu Cu La Cu Cu La Cu Cu La Cu Cu La Cu Cu La Cu Cu La Cu Cu La Cu Cu La Cu Cu La Cu Cu", "substrate_atoms": 60, "positions_from_the_learned_potential_A": [[2.02, 7.29, 6.84], [1.27, 10.41, 6.85], [0.0, 5.91, 8.07], [-2.24, 7.46, 8.76], [-4.28, 4.35, 8.76], [1.18, 7.48, 10.03], [2.09, 10.23, 10.02], [-3.27, 5.9, 11.04], [-1.07, 7.45, 12.11], [-5.46, 4.36, 12.11], [2.2, 7.45, 13.21], [1.07, 10.26, 13.21], [0.11, 5.87, 14.22], [-0.66, 7.54, 16.24], [-4.72, 3.97, 15.14], [1.19, 7.78, 18.49], [2.11, 9.82, 16.38], [-3.68, 5.26, 17.29], [-2.61, 7.42, 18.58], [3.23, 9.79, 20.0], [-4.52, 7.29, 6.84], [4.53, 4.51, 6.85], [-6.53, 5.91, 8.07], [1.02, 1.56, 8.76], [-1.02, 10.26, 8.76], [-5.36, 7.48, 10.03], [5.36, 4.33, 10.02], [-0.0, 0.0, 11.04], [2.2, 1.55, 12.11], [-2.2, 10.26, 12.11], [-4.33, 7.45, 13.21], [4.33, 4.36, 13.21], [-6.58, 5.9, 14.17], [1.34, 1.88, 15.11], [-1.1, 10.24, 15.25], [-5.19, 7.29, 16.2], [5.93, 4.1, 16.75], [-9.43, 6.07, 16.92], [-7.05, 6.64, 18.44], [8.25, 5.43, 18.74], [-1.25, 1.39, 6.84], [-2.0, 4.51, 6.85], [6.54, 5.91, 8.07], [4.29, 7.46, 8.76], [2.25, 4.35, 8.76], [-2.09, 1.58, 10.03], [-1.17, 4.33, 10.02], [3.27, 5.9, 11.04], [5.46, 7.45, 12.11], [1.07, 4.36, 12.11], [-1.07, 1.55, 13.21], [-2.2, 4.36, 13.21], [6.45, 5.91, 14.32], [4.28, 7.01, 15.89], [2.26, 4.61, 15.68], [-2.07, 1.49, 16.35], [-1.28, 4.38, 16.16], [4.06, 4.72, 18.66], [-4.11, 2.74, 18.39], [0.03, 3.81, 18.63], [-0.05, 3.91, 29.0], [0.42, 1.37, 27.41], [2.28, 3.07, 27.41], [-0.04, 3.9, 25.51], [0.44, 1.37, 23.71], [2.3, 3.05, 23.71], [-0.08, 3.78, 21.83], [0.43, 1.23, 19.73], [2.29, 3.03, 19.78], [4.15, 4.75, 29.0], [-5.18, 8.12, 27.41], [6.48, 3.91, 27.41], [4.16, 4.75, 25.51], [-5.14, 8.11, 23.72], [-3.27, 9.77, 23.68], [4.18, 4.66, 21.78], [-5.15, 8.14, 19.68], [-3.32, 9.73, 19.7], [-7.05, 6.44, 29.0], [3.22, 9.8, 27.41], [-4.72, 5.6, 27.41], [-7.04, 6.43, 25.51], [3.19, 9.75, 23.4], [-4.74, 5.56, 23.65], [-6.98, 6.58, 21.81], [0.83, 10.28, 21.36], [-4.67, 5.68, 19.74], [8.35, 5.59, 29.0], [-0.98, 8.96, 27.41], [0.88, 10.66, 27.41], [8.36, 5.59, 25.51], [-0.86, 8.95, 23.31], [0.91, 10.71, 23.7], [8.19, 5.69, 21.93], [-0.86, 8.9, 20.11], [0.94, 10.47, 19.01], [-2.85, 7.28, 29.0], [-2.38, 4.74, 27.41], [-0.52, 6.44, 27.41], [-2.84, 7.28, 25.51], [-2.38, 4.72, 23.69], [-0.52, 6.4, 23.68], [-2.88, 7.22, 21.83], [-2.4, 4.62, 19.67], [-0.56, 6.27, 19.89], [-4.25, 3.06, 29.0], [6.02, 6.43, 27.41], [-1.92, 2.23, 27.41], [-4.24, 3.06, 25.51], [6.0, 6.4, 23.75], [-1.92, 2.22, 23.77], [-4.12, 2.97, 21.8], [5.95, 6.33, 19.79], [-1.87, 2.1, 19.72], [1.35, 8.12, 29.0], [1.82, 5.59, 27.41], [3.68, 7.29, 27.41], [1.36, 8.12, 25.51], [1.85, 5.5, 23.78], [3.7, 7.25, 23.7], [1.47, 7.61, 21.8], [1.81, 5.47, 19.68], [3.65, 7.2, 19.52]], "relaxed_positions_A": [[2.02, 7.29, 6.84], [1.27, 10.41, 6.85], [0.0, 5.91, 8.07], [-2.24, 7.46, 8.76], [-4.28, 4.35, 8.76], [1.18, 7.48, 10.03], [2.09, 10.23, 10.02], [-3.27, 5.9, 11.04], [-1.07, 7.45, 12.11], [-5.46, 4.36, 12.11], [2.2, 7.45, 13.21], [1.07, 10.26, 13.21], [0.08, 5.88, 14.17], [-0.7, 7.45, 16.3], [-4.69, 3.87, 15.17], [1.24, 7.7, 18.47], [2.07, 9.66, 16.18], [-3.62, 5.26, 17.24], [-2.66, 7.38, 18.66], [3.25, 9.81, 19.99], [-4.52, 7.29, 6.84], [4.53, 4.51, 6.85], [-6.53, 5.91, 8.07], [1.02, 1.56, 8.76], [-1.02, 10.26, 8.76], [-5.36, 7.48, 10.03], [5.36, 4.33, 10.02], [-0.0, 0.0, 11.04], [2.2, 1.55, 12.11], [-2.2, 10.26, 12.11], [-4.33, 7.45, 13.21], [4.33, 4.36, 13.21], [-6.56, 5.86, 14.18], [1.39, 1.88, 15.13], [-1.21, 10.1, 15.18], [-5.16, 7.29, 16.19], [6.0, 4.02, 16.91], [-9.47, 5.99, 16.79], [-7.08, 6.72, 18.45], [8.35, 5.46, 18.81], [-1.25, 1.39, 6.84], [-2.0, 4.51, 6.85], [6.54, 5.91, 8.07], [4.29, 7.46, 8.76], [2.25, 4.35, 8.76], [-2.09, 1.58, 10.03], [-1.17, 4.33, 10.02], [3.27, 5.9, 11.04], [5.46, 7.45, 12.11], [1.07, 4.36, 12.11], [-1.07, 1.55, 13.21], [-2.2, 4.36, 13.21], [6.42, 5.93, 14.3], [4.39, 6.81, 16.32], [2.28, 4.64, 15.53], [-2.08, 1.48, 16.35], [-1.17, 4.32, 16.17], [4.07, 4.73, 18.74], [-4.04, 2.78, 18.47], [0.02, 3.81, 18.73], [-0.06, 3.86, 29.14], [0.41, 1.32, 27.56], [2.27, 3.02, 27.56], [-0.05, 3.85, 25.66], [0.44, 1.31, 23.76], [2.29, 3.02, 23.8], [-0.07, 3.8, 21.93], [0.47, 1.19, 19.87], [2.28, 3.04, 19.83], [4.14, 4.7, 29.14], [-5.19, 8.07, 27.56], [6.47, 3.87, 27.56], [4.15, 4.7, 25.66], [-5.16, 8.07, 23.84], [-3.33, 9.75, 23.84], [4.16, 4.7, 21.85], [-5.15, 8.17, 19.77], [-3.28, 9.75, 19.71], [-7.06, 6.39, 29.14], [3.21, 9.75, 27.56], [-4.73, 5.55, 27.56], [-7.05, 6.38, 25.66], [3.24, 9.74, 23.69], [-4.71, 5.55, 23.8], [-6.89, 6.54, 21.9], [0.78, 10.6, 21.04], [-4.66, 5.71, 19.73], [8.34, 5.54, 29.14], [-0.99, 8.91, 27.56], [0.87, 10.61, 27.56], [8.35, 5.54, 25.66], [-0.96, 8.89, 23.7], [0.88, 10.61, 23.55], [8.13, 5.62, 22.03], [-0.8, 8.92, 19.97], [1.09, 10.37, 18.71], [-2.86, 7.23, 29.14], [-2.39, 4.69, 27.56], [-0.53, 6.39, 27.56], [-2.85, 7.23, 25.66], [-2.38, 4.69, 23.8], [-0.52, 6.37, 23.78], [-2.85, 7.21, 21.9], [-2.4, 4.63, 19.72], [-0.54, 6.31, 19.94], [-4.26, 3.02, 29.14], [6.01, 6.38, 27.56], [-1.93, 2.18, 27.56], [-4.25, 3.01, 25.66], [5.98, 6.38, 23.89], [-1.92, 2.19, 23.86], [-4.15, 2.95, 21.9], [5.99, 6.33, 19.82], [-1.83, 2.12, 19.8], [1.34, 8.07, 29.14], [1.81, 5.54, 27.56], [3.67, 7.24, 27.56], [1.35, 8.07, 25.66], [1.83, 5.49, 23.81], [3.68, 7.24, 23.82], [1.4, 7.84, 21.9], [1.83, 5.48, 19.77], [3.68, 7.21, 19.61]], "largest_force_eV_per_A": 0.063}, "notes_on_the_results": {"warnings": ["The joined cell has rearranged, moving an atom of Sn in AuSn₄ by 2.0 Å and an atom of Cu in LaCu₂ by 2.7 Å, and another search could end elsewhere.", "The crystals have begun to react or mix, and the values include that. These atoms have lost at least half of their shortest bonds to their own crystal, and are bonded to the other: 1 Au of AuSn₄ (from Sn to Cu) and 1 Sn of AuSn₄ (from Sn to Cu).", "In the joined cell, through much of the slab of AuSn₄, some distances between neighbours have changed by about 0.5 Å beyond any strain, so it may no longer have the structure that is named."]}, "run_times": ["structure search with the learned potential PET-MAD and D3 (123 atoms): 204 s on 16 vCPUs (Intel Xeon).", "r²SCAN+rVV10 relaxation of a slab in our DFT code, 3 runs (63 to 123 atoms): 446 to 2,527 s each on 16 vCPUs (AMD EPYC, Intel Xeon).", "r²SCAN+rVV10 single point of a slab in our DFT code (123 atoms): 1,467 s on 60 vCPUs (Intel Xeon).", "r²SCAN+rVV10 relaxation of a slab in our DFT code, 2 runs (60 to 123 atoms): 61 to 415 s each on 16 vCPUs (AMD EPYC, Intel Xeon).", "r²SCAN+rVV10 single point of a slab in our DFT code (60 atoms): 136 s on 16 vCPUs (AMD EPYC).", "r²SCAN+rVV10 single point of a slab in our DFT code, 2 runs (63 atoms): 614 to 659 s each on 16 vCPUs (Intel Xeon).", "r²SCAN+rVV10 single point of a slab in our DFT code (123 atoms): 202 s on 60 vCPUs (AMD EPYC)."]}